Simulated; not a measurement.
{"formula": "C12H12Br6N6Re", "space_group": "P-1", "property": "altermagnetism and spin splitting", "method": {"name": "r²SCAN+rVV10", "program": "dft", "known_error": "Its classing of a given order agreed with a second analysis for all 137 antiferromagnets in our tests, so it is as sure as the calculated order and structure."}, "notes": ["These values belong to the calculated collinear order, which may well not be the real one, and another order would have others.", "The values leave out spin–orbit coupling.", "The remaining notes are on the crystal's structure and ground state.", "Without a U, the gap in r²SCAN+rVV10 of a compound with moments on an open d shell can be several times too narrow.", "With spin–orbit coupling a gap in r²SCAN+rVV10 is usually too narrow, so it needn't be nearer the real one than the gap without.", "The magnetic orders were compared without spin–orbit coupling, which is strong on Re, and can change which is lowest.", "r²SCAN+rVV10 can choose the wrong magnetic order, or give one to a crystal that really has none."], "caution": "The crystal's structure or ground state is in some doubt; see the notes after the results.", "values": {"is_altermagnet": false, "largest_spin_moment_within_a_sphere_μB": 1.97}, "structure": {"cell": {"a": 7.306, "b": 8.038, "c": 8.622, "alpha": 86.89, "beta": 77.81, "gamma": 83.64}, "sites": [["Re", "1a", 0, 0, 0], ["C", "2i", 0.1968, 0.4082, 0.5264], ["C", "2i", 0.2316, 0.5466, 0.5992], ["C", "2i", 0.2464, 0.3908, 0.3599], ["C", "2i", 0.322, 0.6669, 0.4976], ["C", "2i", 0.3337, 0.5108, 0.2591], ["C", "2i", 0.3728, 0.6495, 0.3323], ["N", "2i", 0.3846, 0.8145, 0.5228], ["N", "2i", 0.4609, 0.7886, 0.278], ["N", "2i", 0.4682, 0.8869, 0.3917], ["H", "2i", 0.1267, 0.31, 0.599], ["H", "2i", 0.1903, 0.5619, 0.7263], ["H", "2i", 0.2117, 0.2803, 0.3098], ["H", "2i", 0.3679, 0.4987, 0.1316], ["H", "2i", 0.3749, 0.8715, 0.628], ["H", "2i", 0.4807, 0.1761, 0.8356], ["Br", "2i", 0.0224, 0.9844, 0.2872], ["Br", "2i", 0.1237, 0.2823, 0.9736], ["Br", "2i", 0.3332, 0.8561, 0.9213]], "relaxed_in": "r²SCAN+rVV10", "starting_structure": "a measured one from the Crystallography Open Database"}, "ground_state": {"method": "r²SCAN+rVV10", "program": "dft", "energy_above_hull_meV_per_atom": 248, "magnetic_order": "antiferromagnetic"}, "notes_on_the_results": {"notes": ["In the calculated order, spins are opposed in all of the Re–Re pairs at 7.31 Å and in all at 8.04 Å. The real crystal's pattern can be another.", "It isn't an altermagnet, since a translation takes one spin's atoms to the other's, which makes the two spins' bands the same at every k-point. None of the orders that were searched is one.", "The remaining notes are on the crystal's structure and ground state.", "The spins lie 7.3 Å or more apart and hardly couple, so they would be paramagnetic at all but the lowest temperatures.", "The ground state's band edges weren't searched for again with spin–orbit coupling, so its gap with that may be too wide."]}}